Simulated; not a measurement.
{"formula": "SrLaRhO4", "space_group": "I4mm", "property": "phonon spectrum", "method": {"name": "harmonic phonons by finite displacements in r²SCAN", "program": "Our DFT code for the forces and phonopy 4.13 for the interpolation, with our own scripts for the force constants and sums", "known_error": "In our tests of r²SCAN, 11 of 136 crystals with a measured structure had an imaginary mode, and in 7 crystals whose lowest mode was at 20i to 73i cm⁻¹, VASP's lay within 9 cm⁻¹ of it."}, "notes": ["The force constants are from frozen waves at 4 distinct wavevectors, on a superlattice that is at least 7 Å across.", "The electrons are smeared by 0.15 eV, which weakens any anomaly that comes from the Fermi surface.", "The zone's boundary is listed only where a wave doubles the cell.", "In a metal an imaginary mode can depend on the functional: in our test on a compound without moments, one of about 70i cm⁻¹ in r²SCAN was a real 75 in PBEsol.", "The k-points can move a metal's low modes far: in our tests a denser mesh raised one by half in one metal, and made a large imaginary one real in another.", "The dispersion's lines are in the reciprocal axes of the conventional cell, and run from Γ up to the wave that doubles the primitive cell. A point with * is interpolated, which is least sure for the lowest branches, and can make a real mode imaginary. On a superlattice under 10 Å across, a low mode with * can be off by half or more, as one was in our test of HfVGe.", "A negative frequency is an imaginary one.", "Wavevectors q are in the reciprocal axes of the conventional cell."], "caution": "Some of these results are doubtful; see the notes after them.", "structure": {"cell": {"a": 3.961, "c": 12.389}, "sites": [["Sr", "2a", 0, 0, 0], ["La", "2a", 0, 0, 0.2807], ["Rh", "2a", 0, 0, 0.6345], ["O", "2a", 0, 0, 0.4679], ["O", "2a", 0, 0, 0.8048], ["O", "4b", 0, 0.5, 0.152]], "relaxed_in": "r²SCAN", "starting_structure": "a calculated one from the Alexandria database"}, "values": {"has_imaginary_modes": true, "most_imaginary_frequency_cm-1": -162, "most_imaginary_at": "q = (1/2, 1/2, 0)", "highest_frequency_cm-1": 767, "optical_frequencies_at_gamma_cm-1": [65, 65, 103, 103, 177, 199, 199, 217, 217, 221, 274, 274, 299, 356, 455, 559, 641, 641], "frequencies_at_zone_boundary_cm-1": {"q = (1/2, 1/2, 0)": [-162, -90, -55, 109, 112, 131, 148, 170, 184, 216, 228, 245, 283, 292, 314, 384, 391, 462, 558, 751, 767], "q = (1/2, 0, 1/2)": [25, 37, 83, 117, 123, 134, 154, 167, 176, 197, 205, 237, 272, 302, 312, 318, 402, 480, 563, 649, 759], "q = (0, 0, 1)": [53, 53, 75, 75, 102, 102, 151, 164, 164, 166, 181, 211, 211, 294, 294, 298, 367, 513, 598, 641, 641]}, "dispersion_cm-1": {"(ζ, 0, 0)": {"ζ = 0": [0, 0, 0, 65, 65, 103, 103, 177, 199, 199, 217, 217, 221, 274, 274, 299, 356, 455, 559, 641, 641], "ζ = 1/4*": [35, 64, 77, 102, 113, 115, 134, 177, 186, 210, 213, 219, 239, 284, 287, 323, 371, 458, 559, 645, 700], "ζ = 1/2*": [25, 35, 83, 111, 132, 135, 152, 170, 175, 205, 206, 226, 278, 302, 311, 318, 406, 471, 567, 649, 759], "ζ = 3/4*": [46, 78, 83, 114, 117, 137, 155, 167, 178, 192, 194, 213, 232, 288, 299, 331, 376, 496, 585, 645, 699], "ζ = 1": [53, 53, 75, 75, 102, 102, 151, 164, 164, 166, 181, 211, 211, 294, 294, 298, 367, 513, 598, 641, 641]}, "(ζ, ζ, 0)": {"ζ = 0": [0, 0, 0, 65, 65, 103, 103, 177, 199, 199, 217, 217, 221, 274, 274, 299, 356, 455, 559, 641, 641], "ζ = 1/8*": [44, 52, 75, 86, 87, 127, 128, 168, 187, 214, 214, 222, 229, 265, 283, 325, 355, 456, 558, 658, 660], "ζ = 1/4*": [-37, 69, 91, 99, 113, 118, 148, 180, 189, 209, 217, 229, 268, 279, 291, 357, 366, 457, 557, 697, 705], "ζ = 3/8*": [-134, -42, 37, 99, 112, 128, 148, 174, 187, 217, 223, 246, 283, 291, 304, 376, 384, 460, 557, 735, 749], "ζ = 1/2": [-162, -90, -55, 109, 112, 131, 148, 170, 184, 216, 228, 245, 283, 292, 314, 384, 391, 462, 558, 751, 767]}, "(0, 0, ζ)": {"ζ = 0": [0, 0, 0, 65, 65, 103, 103, 177, 199, 199, 217, 217, 221, 274, 274, 299, 356, 455, 559, 641, 641], "ζ = 1/4*": [19, 19, 43, 66, 66, 103, 103, 178, 195, 195, 215, 215, 217, 278, 278, 299, 361, 460, 566, 641, 641], "ζ = 1/2*": [37, 37, 67, 67, 85, 103, 103, 179, 183, 183, 207, 213, 213, 285, 285, 298, 367, 477, 581, 641, 641], "ζ = 3/4*": [49, 49, 71, 71, 103, 103, 123, 169, 169, 178, 190, 212, 212, 292, 292, 298, 368, 501, 594, 641, 641], "ζ = 1": [53, 53, 75, 75, 102, 102, 151, 164, 164, 166, 181, 211, 211, 294, 294, 298, 367, 513, 598, 641, 641]}}, "density_of_states": {"bin_width_cm-1": 40, "percent_of_modes": [2, 6, 12, 11, 11, 11, 5, 10, 3, 5, 0, 4, 1, 1, 3, 0, 4, 2, 4, 0], "percent_imaginary": 3.8}, "mean_frequency_cm-1": null, "zero_point_energy_meV_per_atom": null, "vibrational_entropy_J_per_K_mol_atoms": null, "isochoric_heat_capacity_J_per_K_mol_atoms": null}, "ground_state": {"method": "r²SCAN", "program": "our DFT code", "energy_above_hull_meV_per_atom": 30, "magnetic_order": "none"}, "notes_on_the_results": {"notes": ["The imaginary modes weren't calculated again with more k-points, although too few can make one where the bands are steep.", "There are imaginary modes at 1 of the 4 wavevectors that were calculated. The lowest calculated mode is 162i cm⁻¹ at q = (1/2, 1/2, 0). It has 100% of its kinetic energy on O, and moves the atoms mostly perpendicular to c. O moves furthest. So the crystal, as calculated, would distort at 0 K, unless zero-point motion prevents it. Heat can make such a structure stable, which harmonic phonons can't show.", "The sums over the modes don't count as values, since they need every mode to be real. With every imaginary mode, which is 3.8% of all, taken as a real one of the same size, the sums over the zone give a mean frequency of 272 cm⁻¹, a zero-point energy of 50.6 meV per atom, and at 298 K an entropy of 26.8 and a heat capacity of 21.0 J/(K·mol of atoms). The lowest gap in the spectrum runs from 406 to 455 cm⁻¹.", "It's calculated as a metal, without LO–TO splitting, so if the real crystal has a gap, the top of each band of modes may be too low.", "The remaining notes are on the crystal's structure and ground state.", "The ground state's bands, in r²SCAN, touch or overlap only slightly, and that functional can close a real gap."]}, "run_times": {"this_property": ["Our DFT code, r²SCAN single point (7 atoms, 1,024 k-points): 23 s on 4 vCPUs (AMD EPYC).", "Our DFT code, r²SCAN single point, 39 runs: from 16 s (7 atoms, 1,024 k-points) to 64 s (14 atoms, 512 k-points) on 16 vCPUs (AMD EPYC), summing to 27 min.", "phonopy, phonon spectrum and thermal properties from given force constants (7 atoms): 2 s on 4 vCPUs (AMD EPYC).", "phonopy, phonon density of states from given force constants (7 atoms): 2 s on 4 vCPUs (AMD EPYC).", "phonopy, phonon dispersion from given force constants (7 atoms): 2 s on 4 vCPUs (AMD EPYC).", "Together these used 7.1 vCPU-hours."]}}